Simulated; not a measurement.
{"formula": "Ba3Ge2N2", "space_group": "P2_1/m", "property": "Raman spectrum", "method": {"name": "harmonic modes at Γ, from force constants by displacements in r²SCAN+rVV10", "program": "The DFT code, with our own scripts for the modes and their symmetries", "known_error": "In our tests on 8 metals, half of 23 measured Raman lines were met within 2.1%, but three were 13 to 15% off."}, "notes": ["Only a few kinds of bond are examined in naming a mode's motion, so it may also stretch others.", "The lines' areas aren't calculated.", "The k-points can move a metal's low modes far: in our tests a denser mesh raised one by half in one metal, and made a large imaginary one real in another."], "caution": "Some of these results are doubtful; see the notes after them.", "structure": {"cell": {"a": 9.627, "b": 4.016, "c": 10.111, "beta": 113.66}, "sites": [["Ba", "2e", 0.0284, 0.25, 0.1738], ["Ba", "2e", 0.6158, 0.25, 0.8572], ["Ba", "2e", 0.8129, 0.25, 0.4415], ["Ge", "2e", 0.2469, 0.25, 0.8467], ["Ge", "2e", 0.4222, 0.25, 0.4452], ["N", "2e", 0.0702, 0.25, 0.6756], ["N", "2e", 0.181, 0.25, -0.0017]], "relaxed_in": "r²SCAN+rVV10", "starting_structure": "a measured one from the Crystallography Open Database"}, "values": {"lines_allowed_by_symmetry": 21, "strongest_line_cm-1": null, "strongest_line_percent_of_area": null, "strongest_line_efficiency_1e-9_per_cm_per_sr": null, "total_efficiency_1e-9_per_cm_per_sr": null, "lines": [{"frequency_cm-1": 49, "symmetry": "Bg", "kinetic_energy_and_motion": "Ba 79%"}, {"frequency_cm-1": 70, "symmetry": "Ag", "kinetic_energy_and_motion": "Ba 84%"}, {"frequency_cm-1": 72, "symmetry": "Bg", "kinetic_energy_and_motion": "Ba 90%"}, {"frequency_cm-1": 80, "symmetry": "Ag", "kinetic_energy_and_motion": "Ba 75%, Ge 23%"}, {"frequency_cm-1": 83, "symmetry": "Bg", "kinetic_energy_and_motion": "Ba 99%"}, {"frequency_cm-1": 86, "symmetry": "Ag", "kinetic_energy_and_motion": "Ba 97%"}, {"frequency_cm-1": 100, "symmetry": "Ag", "kinetic_energy_and_motion": "Ge 77%, Ba 23%"}, {"frequency_cm-1": 109, "symmetry": "Ag", "kinetic_energy_and_motion": "Ba 96%"}, {"frequency_cm-1": 117, "symmetry": "Ag", "kinetic_energy_and_motion": "Ba 99%"}, {"frequency_cm-1": 127, "symmetry": "Ag", "kinetic_energy_and_motion": "Ba 88%"}, {"frequency_cm-1": 134, "symmetry": "Bg", "kinetic_energy_and_motion": "Ge 66%, Ba 29%; shifts GeN₂ groups"}, {"frequency_cm-1": 161, "symmetry": "Ag", "kinetic_energy_and_motion": "Ge 67%, Ba 19%; shifts GeN₂ groups"}, {"frequency_cm-1": 174, "symmetry": "Ag", "kinetic_energy_and_motion": "Ge 71%, Ba 16%; shifts GeN₂ groups"}, {"frequency_cm-1": 229, "symmetry": "Bg", "kinetic_energy_and_motion": "Ge 100%; stretches Ge–Ge"}, {"frequency_cm-1": 235, "symmetry": "Ag", "kinetic_energy_and_motion": "N 69%, Ge 29%; turns GeN₂ groups"}, {"frequency_cm-1": 236, "symmetry": "Ag", "kinetic_energy_and_motion": "Ge 75%, N 24%; stretches Ge–Ge"}, {"frequency_cm-1": 237, "symmetry": "Bg", "kinetic_energy_and_motion": "N 94%; turns GeN₂ groups"}, {"frequency_cm-1": 256, "symmetry": "Bg", "kinetic_energy_and_motion": "N 94%; turns GeN₂ groups"}, {"frequency_cm-1": 410, "symmetry": "Ag", "kinetic_energy_and_motion": "N 92%; bends GeN₂ groups"}, {"frequency_cm-1": 583, "symmetry": "Ag", "kinetic_energy_and_motion": "N 86%; stretches Ge–N antisymmetrically"}, {"frequency_cm-1": 631, "symmetry": "Ag", "kinetic_energy_and_motion": "N 92%; stretches Ge–N symmetrically"}], "optical_modes_by_where_symmetry_allows_them": {"Raman": "14Ag + 7Bg", "infrared": "6Au + 12Bu"}}, "ground_state": {"method": "r²SCAN+rVV10", "program": "dft", "energy_above_hull_meV_per_atom": 0, "magnetic_order": "none"}, "notes_on_the_results": {"notes": ["In r²SCAN+rVV10 the crystal has no gap, so any laser would be in resonance.", "A separate calculation of its harmonic spectrum, by frozen waves, found no imaginary mode at its own wavevectors."]}, "run_times": {"this_property": ["r²SCAN+rVV10 finite-difference Γ-point phonons with their ground state (14 atoms, 240 k-points): 27 min on 16 vCPUs (Intel Xeon)."]}}